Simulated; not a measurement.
{"material": "amorphous Nb₂Si₂O₉ on GaN", "family": "amorphous insulators on GaN and silicon carbide", "design": {"channel": "GaN", "host": "Nb", "guest": "Si", "share": 0.5, "nitrogen": 0}, "what": "one periodic stack of amorphous Nb₂Si₂O₉ and GaN(0001), with two interfaces", "formula": "Ga120Nb18H18N120O90Si18", "method": "Quenched from the melt with the learned potential PET-MAD, and partly relaxed in r²SCAN with the channel's inner planes held. The barriers use this stack's line-up, HSE06 edges for the channel, and dielectric-dependent PBE0 edges for the vibrating glass. The channel is two mirrored halves, whose backs are capped with hydrogen and face each other across a gap.", "check_against_measurements": {"summary": "Barriers for holes were compared with 18 photoemission values from three groups, mostly of simple oxides on GaN. A change of insulator within one group's values was 0.63 eV off, against 1.03 eV for predicting no change, but among the metal oxides alone it was hardly better than predicting no change. Barriers for electrons failed the same check (1.6 eV off, no better than no change), and oxynitrides, the interface's own dipole and the other properties are unchecked.", "properties": {"barrier for holes": {"bar": "missed, with an error in a change of 0.63 eV, where 0.5 was allowed and predicting no change gives 1.03", "least_change_taken_as_resolved": "0.65 eV"}}, "failed": {"barrier for electrons": "an error in a change of 1.63 eV, against a bar of 0.50 and 1.60 for predicting no change"}}, "known_limit": "Against 12 measured cases on GaN and SiC, ten of this method's conduction edges were within about 0.8 eV, as often high as low. MgO's was about 3 eV too low, and that of an oxide of Al and Ti 1.5 eV too high. So a change in the barrier for electrons between insulators was no better than predicting none.", "caveats": ["By our own rule, a cell is partly crystallised if its cations' strongest Bragg peak is over half a perfect crystal's. Glassy ones have 0.15 to 0.4 of it, and some lie between.", "The hybrid's gaps of these glasses can miss those of real films by about 2 eV either way. Silica's is 9.9 eV against a measured 8.9 (Afanas'ev and Stesmans, 2000), and MgO's barriers on GaN are 2.3 eV for holes and 0.1 for electrons, against a measured 1.2 and 2.8 (Supardan and colleagues, 2019)."], "against_photoemission": "This very pair wasn't compared. In the check's SiO₂ on GaN, the barrier for holes is within 0.1 eV of the median of 2 series of measurements (whose values span 1.2 eV). This design may miss by another amount.", "quench_ps": 13.8, "partly_crystallised": false, "strongest_bragg_peak_of_the_cations": 0.194, "barriers_ev": {"electrons": 1.493, "holes": 2.047}, "r2scan_gap_at_one_k_point_ev": 2.083, "largest_force_left_ev_angstrom": 0.079, "structure_from_learned_potential": {"lattice_angstrom": [[9.567, 5.524, 0.0], [-9.567, 5.524, 0.0], [0.0, 0.0, 47.648]], "sites_fractional": [["Ga", 0.9972, 0.5023, 0.5897], ["Ga", 0.167, 0.8377, 0.5882], ["Ga", 0.001, 0.9994, 0.5872], ["Ga", 0.1692, 0.334, 0.5905], ["Ga", 0.3354, 0.6766, 0.5912], ["Ga", 0.3297, 0.17, 0.5828], ["Ga", 0.4975, 0.5057, 0.5893], ["Ga", 0.661, 0.8322, 0.5913], ["Ga", 0.505, 0.0062, 0.5862], ["Ga", 0.6698, 0.3378, 0.5897], ["Ga", 0.8319, 0.6687, 0.5873], ["Ga", 0.8361, 0.1669, 0.589], ["N", 0.1672, 0.6704, 0.5767], ["N", 0.3328, 0.0041, 0.5742], ["N", 0.1641, 0.1683, 0.5733], ["N", 0.3295, 0.5065, 0.5762], ["N", 0.4995, 0.8357, 0.5748], ["N", 0.4995, 0.3368, 0.5765], ["N", 0.6652, 0.6694, 0.5754], ["N", 0.8307, 0.9952, 0.5759], ["N", 0.6721, 0.1733, 0.5753], ["N", 0.8326, 0.502, 0.574], ["N", 0.0005, 0.8314, 0.5741], ["N", 0.0033, 0.3369, 0.5767], ["Ga", 0.167, 0.6666, 0.5352], ["Ga", 0.3328, 0.9993, 0.5333], ["Ga", 0.1652, 0.1672, 0.5331], ["Ga", 0.3321, 0.5011, 0.5352], ["Ga", 0.4999, 0.8321, 0.5344], ["Ga", 0.502, 0.3356, 0.5343], ["Ga", 0.6666, 0.6677, 0.5347], ["Ga", 0.8319, 0.9984, 0.5348], ["Ga", 0.6684, 0.1684, 0.5344], ["Ga", 0.8338, 0.5004, 0.5342], ["Ga", 1.0, 0.8325, 0.5338], ["Ga", 0.0009, 0.3341, 0.5353], ["N", 0.0, 0.5, 0.5209], ["N", 0.1667, 0.8333, 0.5209], ["N", 0.0, 0.0, 0.5209], ["N", 0.1667, 0.3333, 0.5209], ["N", 0.3333, 0.6667, 0.5209], ["N", 0.3333, 0.1667, 0.5209], ["N", 0.5, 0.5, 0.5209], ["N", 0.6667, 0.8333, 0.5209], ["N", 0.5, 0.0, 0.5209], ["N", 0.6667, 0.3333, 0.5209], ["N", 0.8333, 0.6667, 0.5209], ["N", 0.8333, 0.1667, 0.5209], ["Ga", 0.0, 0.5, 0.4798], ["Ga", 0.1667, 0.8333, 0.4798], ["Ga", 0.0, 0.0, 0.4798], ["Ga", 0.1667, 0.3333, 0.4798], ["Ga", 0.3333, 0.6667, 0.4798], ["Ga", 0.3333, 0.1667, 0.4798], ["Ga", 0.5, 0.5, 0.4798], ["Ga", 0.6667, 0.8333, 0.4798], ["Ga", 0.5, 0.0, 0.4798], ["Ga", 0.6667, 0.3333, 0.4798], ["Ga", 0.8333, 0.6667, 0.4798], ["Ga", 0.8333, 0.1667, 0.4798], ["N", 0.1667, 0.6667, 0.4664], ["N", 0.3333, 1.0, 0.4664], ["N", 0.1667, 0.1667, 0.4664], ["N", 0.3333, 0.5, 0.4664], ["N", 0.5, 0.8333, 0.4664], ["N", 0.5, 0.3333, 0.4664], ["N", 0.6667, 0.6667, 0.4664], ["N", 0.8333, 1.0, 0.4664], ["N", 0.6667, 0.1667, 0.4664], ["N", 0.8333, 0.5, 0.4664], ["N", 0.0, 0.8333, 0.4664], ["N", 1.0, 0.3333, 0.4664], ["Ga", 0.1667, 0.6667, 0.4253], ["Ga", 0.3333, 1.0, 0.4253], ["Ga", 0.1667, 0.1667, 0.4253], ["Ga", 0.3333, 0.5, 0.4253], ["Ga", 0.5, 0.8333, 0.4253], ["Ga", 0.5, 0.3333, 0.4253], ["Ga", 0.6667, 0.6667, 0.4253], ["Ga", 0.8333, 1.0, 0.4253], ["Ga", 0.6667, 0.1667, 0.4253], ["Ga", 0.8333, 0.5, 0.4253], ["Ga", 0.0, 0.8333, 0.4253], ["Ga", 1.0, 0.3333, 0.4253], ["N", 0.0, 0.5, 0.4119], ["N", 0.1667, 0.8333, 0.4119], ["N", 0.0, 0.0, 0.4119], ["N", 0.1667, 0.3333, 0.4119], ["N", 0.3333, 0.6667, 0.4119], ["N", 0.3333, 0.1667, 0.4119], ["N", 0.5, 0.5, 0.4119], ["N", 0.6667, 0.8333, 0.4119], ["N", 0.5, 0.0, 0.4119], ["N", 0.6667, 0.3333, 0.4119], ["N", 0.8333, 0.6667, 0.4119], ["N", 0.8333, 0.1667, 0.4119], ["Ga", 0.0, 0.5, 0.3708], ["Ga", 0.1667, 0.8333, 0.3708], ["Ga", 0.0, 0.0, 0.3708], ["Ga", 0.1667, 0.3333, 0.3708], ["Ga", 0.3333, 0.6667, 0.3708], ["Ga", 0.3333, 0.1667, 0.3708], ["Ga", 0.5, 0.5, 0.3708], ["Ga", 0.6667, 0.8333, 0.3708], ["Ga", 0.5, 0.0, 0.3708], ["Ga", 0.6667, 0.3333, 0.3708], ["Ga", 0.8333, 0.6667, 0.3708], ["Ga", 0.8333, 0.1667, 0.3708], ["N", 0.1667, 0.6667, 0.3574], ["N", 0.3333, 1.0, 0.3574], ["N", 0.1667, 0.1667, 0.3574], ["N", 0.3333, 0.5, 0.3574], ["N", 0.5, 0.8333, 0.3574], ["N", 0.5, 0.3333, 0.3574], ["N", 0.6667, 0.6667, 0.3574], ["N", 0.8333, 1.0, 0.3574], ["N", 0.6667, 0.1667, 0.3574], ["N", 0.8333, 0.5, 0.3574], ["N", 0.0, 0.8333, 0.3574], ["N", 1.0, 0.3333, 0.3574], ["H", 0.3333, 1.0, 0.336], ["H", 0.1667, 0.1667, 0.336], ["H", 0.3333, 0.5, 0.336], ["H", 0.5, 0.8333, 0.336], ["H", 0.6667, 0.6667, 0.336], ["H", 0.6667, 0.1667, 0.336], ["H", 0.8333, 0.5, 0.336], ["H", 0.0, 0.8333, 0.336], ["H", 1.0, 0.3333, 0.336], ["Ga", 0.0007, 0.5016, 0.0023], ["Ga", 0.1673, 0.8405, 0.9977], ["Ga", 1.0, 0.0039, 0.9991], ["Ga", 0.1676, 0.3425, 0.9997], ["Ga", 0.3394, 0.6733, 0.9998], ["Ga", 0.332, 0.1688, 0.9998], ["Ga", 0.5013, 0.5035, 0.003], ["Ga", 0.6701, 0.8368, 0.0006], ["Ga", 0.5009, 0.0077, 0.0012], ["Ga", 0.6685, 0.3364, 0.0025], ["Ga", 0.8344, 0.6674, 0.0006], ["Ga", 0.831, 0.1699, 0.0023], ["N", 0.1687, 0.6724, 0.0118], ["N", 0.3311, 0.0024, 0.0136], ["N", 0.1655, 0.1732, 0.0126], ["N", 0.3353, 0.5057, 0.0141], ["N", 0.5055, 0.8415, 0.0136], ["N", 0.4999, 0.3336, 0.0134], ["N", 0.6696, 0.6692, 0.0143], ["N", 0.836, 0.0047, 0.0137], ["N", 0.6664, 0.1717, 0.016], ["N", 0.8346, 0.5015, 0.0148], ["N", 0.9999, 0.8363, 0.0128], ["N", 0.9999, 0.3359, 0.0144], ["Ga", 0.1677, 0.6686, 0.0539], ["Ga", 0.3328, 0.0001, 0.0543], ["Ga", 0.1661, 0.1675, 0.0539], ["Ga", 0.333, 0.5007, 0.0548], ["Ga", 0.5013, 0.8348, 0.0544], ["Ga", 0.4995, 0.3324, 0.0548], ["Ga", 0.6677, 0.6675, 0.0549], ["Ga", 0.8341, 0.0004, 0.0545], ["Ga", 0.6665, 0.167, 0.0557], ["Ga", 0.8334, 0.5001, 0.0553], ["Ga", 0.0006, 0.8341, 0.0539], ["Ga", 0.0002, 0.3333, 0.055], ["N", 0.0, 0.5, 0.0679], ["N", 0.1667, 0.8333, 0.0679], ["N", 0.0, 0.0, 0.0679], ["N", 0.1667, 0.3333, 0.0679], ["N", 0.3333, 0.6667, 0.0679], ["N", 0.3333, 0.1667, 0.0679], ["N", 0.5, 0.5, 0.0679], ["N", 0.6667, 0.8333, 0.0679], ["N", 0.5, 0.0, 0.0679], ["N", 0.6667, 0.3333, 0.0679], ["N", 0.8333, 0.6667, 0.0679], ["N", 0.8333, 0.1667, 0.0679], ["Ga", 0.0, 0.5, 0.109], ["Ga", 0.1667, 0.8333, 0.109], ["Ga", 0.0, 0.0, 0.109], ["Ga", 0.1667, 0.3333, 0.109], ["Ga", 0.3333, 0.6667, 0.109], ["Ga", 0.3333, 0.1667, 0.109], ["Ga", 0.5, 0.5, 0.109], ["Ga", 0.6667, 0.8333, 0.109], ["Ga", 0.5, 0.0, 0.109], ["Ga", 0.6667, 0.3333, 0.109], ["Ga", 0.8333, 0.6667, 0.109], ["Ga", 0.8333, 0.1667, 0.109], ["N", 0.1667, 0.6667, 0.1224], ["N", 0.3333, 1.0, 0.1224], ["N", 0.1667, 0.1667, 0.1224], ["N", 0.3333, 0.5, 0.1224], ["N", 0.5, 0.8333, 0.1224], ["N", 0.5, 0.3333, 0.1224], ["N", 0.6667, 0.6667, 0.1224], ["N", 0.8333, 1.0, 0.1224], ["N", 0.6667, 0.1667, 0.1224], ["N", 0.8333, 0.5, 0.1224], ["N", 0.0, 0.8333, 0.1224], ["N", 1.0, 0.3333, 0.1224], ["Ga", 0.1667, 0.6667, 0.1635], ["Ga", 0.3333, 1.0, 0.1635], ["Ga", 0.1667, 0.1667, 0.1635], ["Ga", 0.3333, 0.5, 0.1635], ["Ga", 0.5, 0.8333, 0.1635], ["Ga", 0.5, 0.3333, 0.1635], ["Ga", 0.6667, 0.6667, 0.1635], ["Ga", 0.8333, 1.0, 0.1635], ["Ga", 0.6667, 0.1667, 0.1635], ["Ga", 0.8333, 0.5, 0.1635], ["Ga", 0.0, 0.8333, 0.1635], ["Ga", 1.0, 0.3333, 0.1635], ["N", 0.0, 0.5, 0.177], ["N", 0.1667, 0.8333, 0.177], ["N", 0.0, 0.0, 0.177], ["N", 0.1667, 0.3333, 0.177], ["N", 0.3333, 0.6667, 0.177], ["N", 0.3333, 0.1667, 0.177], ["N", 0.5, 0.5, 0.177], ["N", 0.6667, 0.8333, 0.177], ["N", 0.5, 0.0, 0.177], ["N", 0.6667, 0.3333, 0.177], ["N", 0.8333, 0.6667, 0.177], ["N", 0.8333, 0.1667, 0.177], ["Ga", 0.0, 0.5, 0.218], ["Ga", 0.1667, 0.8333, 0.218], ["Ga", 0.0, 0.0, 0.218], ["Ga", 0.1667, 0.3333, 0.218], ["Ga", 0.3333, 0.6667, 0.218], ["Ga", 0.3333, 0.1667, 0.218], ["Ga", 0.5, 0.5, 0.218], ["Ga", 0.6667, 0.8333, 0.218], ["Ga", 0.5, 0.0, 0.218], ["Ga", 0.6667, 0.3333, 0.218], ["Ga", 0.8333, 0.6667, 0.218], ["Ga", 0.8333, 0.1667, 0.218], ["N", 0.1667, 0.6667, 0.2315], ["N", 0.3333, 1.0, 0.2315], ["N", 0.1667, 0.1667, 0.2315], ["N", 0.3333, 0.5, 0.2315], ["N", 0.5, 0.8333, 0.2315], ["N", 0.5, 0.3333, 0.2315], ["N", 0.6667, 0.6667, 0.2315], ["N", 0.8333, 1.0, 0.2315], ["N", 0.6667, 0.1667, 0.2315], ["N", 0.8333, 0.5, 0.2315], ["N", 0.0, 0.8333, 0.2315], ["N", 1.0, 0.3333, 0.2315], ["H", 0.3333, 1.0, 0.2529], ["H", 0.1667, 0.1667, 0.2529], ["H", 0.3333, 0.5, 0.2529], ["H", 0.5, 0.8333, 0.2529], ["H", 0.6667, 0.6667, 0.2529], ["H", 0.6667, 0.1667, 0.2529], ["H", 0.8333, 0.5, 0.2529], ["H", 0.0, 0.8333, 0.2529], ["H", 1.0, 0.3333, 0.2529], ["O", 0.5117, 0.3789, 0.9096], ["Si", 0.1459, 0.1746, 0.8771], ["O", 0.5736, 0.0083, 0.7187], ["O", 0.2866, 0.2777, 0.8141], ["Nb", 0.48, 0.0143, 0.894], ["O", 0.0017, 0.9941, 0.9598], ["O", 0.4757, 0.5278, 0.626], ["O", 0.3985, 0.3941, 0.7589], ["O", 0.0491, 0.9828, 0.6222], ["O", 0.9026, 0.7427, 0.7567], ["O", 0.6192, 0.6182, 0.7399], ["O", 0.3007, 0.5098, 0.7977], ["O", 0.7998, 0.1814, 0.9653], ["Nb", 0.504, 0.3289, 0.8719], ["Nb", 0.96, 0.8444, 0.8742], ["O", 0.8131, 0.4286, 0.7792], ["Si", 0.8323, 0.5115, 0.6379], ["O", 0.3995, 0.8935, 0.8622], ["Si", 0.7787, 0.7512, 0.7395], ["O", 0.7123, 0.8299, 0.9636], ["O", 0.9681, 0.135, 0.8776], ["Si", 0.3539, 0.6975, 0.9305], ["O", 0.7139, 0.6772, 0.9223], ["O", 0.2035, 0.2944, 0.6254], ["O", 0.0342, 0.2391, 0.669], ["O", 0.824, 0.2608, 0.7385], ["O", 0.0012, 0.8787, 0.9149], ["Nb", 0.837, 0.8892, 0.9336], ["O", 0.8759, 0.2872, 0.8142], ["O", 0.3163, 0.2214, 0.8699], ["Nb", 0.3139, 0.4522, 0.8367], ["Nb", 0.1905, 0.0303, 0.9368], ["Nb", 0.2168, 0.2743, 0.6647], ["O", 0.8207, 0.0406, 0.9255], ["O", 0.3407, 0.7262, 0.631], ["O", 0.2994, 0.1696, 0.9617], ["O", 0.7038, 0.3507, 0.9596], ["O", 0.5414, 0.1839, 0.8695], ["O", 0.8598, 0.0845, 0.7061], ["Si", 0.4106, 0.7822, 0.8422], ["Si", 0.5209, 0.2742, 0.715], ["Nb", 0.4904, 0.6546, 0.6536], ["O", 0.4352, 0.7273, 0.6889], ["O", 0.9211, 0.5237, 0.8315], ["O", 0.6102, 0.803, 0.6286], ["Si", 0.8054, 0.3933, 0.7455], ["O", 0.861, 0.054, 0.8245], ["Nb", 0.7487, 0.0557, 0.7358], ["O", 0.384, 0.7167, 0.9633], ["O", 0.5718, 0.8144, 0.8394], ["O", 0.5193, 0.0784, 0.9654], ["O", 0.3867, 0.1433, 0.7296], ["O", 0.1631, 0.758, 0.7684], ["O", 0.4927, 0.0079, 0.6236], ["O", 0.9866, 0.3268, 0.9208], ["O", 0.483, 0.3953, 0.7072], ["Si", 0.144, 0.9662, 0.6451], ["O", 0.8554, 0.1405, 0.6257], ["O", 0.181, 0.1208, 0.7587], ["O", 0.3577, 0.7917, 0.8108], ["Si", 0.3677, 0.8826, 0.6402], ["O", 0.261, 0.1185, 0.6553], ["O", 0.0777, 0.5188, 0.7904], ["O", 0.6575, 0.1583, 0.9178], ["O", 0.044, 0.8493, 0.6674], ["Si", 0.3363, 0.6712, 0.7165], ["O", 0.4254, 0.6131, 0.9157], ["Nb", 0.8505, 0.0832, 0.6625], ["Si", 0.5446, 0.0509, 0.6869], ["Si", 0.8856, 0.1626, 0.7988], ["Nb", 0.5378, 0.5427, 0.9281], ["O", 0.3197, 0.619, 0.8512], ["O", 0.8318, 0.6562, 0.626], ["O", 0.1772, 0.3268, 0.8612], ["O", 0.7645, 0.0751, 0.7769], ["O", 0.6401, 0.6597, 0.6719], ["O", 0.6935, 0.3735, 0.6272], ["Si", 0.9207, 0.4426, 0.8033], ["Si", 0.0862, 0.4486, 0.942], ["O", 0.6723, 0.064, 0.6685], ["O", 0.3425, 0.5271, 0.7236], ["O", 0.1396, 0.9204, 0.7233], ["O", 0.8562, 0.5035, 0.9142], ["O", 0.6486, 0.3511, 0.7367], ["O", 0.3807, 0.7286, 0.7509], ["Nb", 0.7551, 0.9263, 0.8522], ["O", 0.8445, 0.6291, 0.9633], ["O", 0.7591, 0.8847, 0.744], ["O", 0.164, 0.1587, 0.9109], ["O", 0.3304, 0.4613, 0.6696], ["O", 0.9244, 0.5371, 0.731], ["O", 0.8017, 0.8676, 0.889], ["O", 0.8478, 0.7548, 0.7085], ["O", 0.0076, 0.7038, 0.8736], ["Nb", 0.8743, 0.5054, 0.8706], ["O", 0.5051, 0.4985, 0.9647], ["O", 0.8336, 0.5539, 0.6707], ["O", 0.8371, 0.8109, 0.843], ["O", 0.4302, 0.8497, 0.9157], ["O", 0.6878, 0.0292, 0.8761], ["O", 0.703, 0.4831, 0.8654], ["O", 0.1671, 0.4061, 0.9639], ["Nb", 0.2635, 0.6645, 0.7821], ["O", 0.0414, 0.2363, 0.7849], ["Si", 0.8451, 0.5029, 0.9473], ["Nb", 0.0594, 0.7324, 0.7365], ["Nb", 0.2315, 0.2844, 0.7787], ["O", 0.1936, 0.1813, 0.7039], ["O", 0.1944, 0.6826, 0.716], ["Nb", 0.8542, 0.1834, 0.8966], ["O", 0.8456, 0.9155, 0.6605], ["O", 0.0972, 0.0172, 0.8621], ["O", 0.187, 0.5928, 0.9251], ["O", 0.8617, 0.3302, 0.8737], ["O", 0.2194, 0.8808, 0.6287], ["O", 0.3388, 0.0324, 0.9104], ["O", 0.5583, 0.2043, 0.6889], ["Nb", 0.8418, 0.7349, 0.6702], ["Si", 0.6678, 0.1816, 0.9516], ["O", 0.9805, 0.4898, 0.9612], ["Si", 0.4659, 0.4923, 0.7309], ["Si", 0.2208, 0.0904, 0.7265], ["O", 0.3946, 0.9349, 0.6728], ["O", 0.1781, 0.8851, 0.96], ["O", 0.9735, 0.5158, 0.6273], ["O", 0.4796, 0.4751, 0.8493]]}, "structure_after_r2scan": {"lattice_angstrom": [[9.567, 5.524, 0.0], [-9.567, 5.524, 0.0], [0.0, 0.0, 47.648]], "sites_fractional": [["Ga", 0.9964, 0.4997, 0.5895], ["Ga", 0.1649, 0.8341, 0.5876], ["Ga", 0.9996, 0.997, 0.5869], ["Ga", 0.1665, 0.331, 0.5902], ["Ga", 0.3333, 0.6723, 0.5908], ["Ga", 0.3291, 0.1672, 0.5837], ["Ga", 0.4961, 0.502, 0.589], ["Ga", 0.658, 0.828, 0.5913], ["Ga", 0.5024, 0.0025, 0.5867], ["Ga", 0.669, 0.3357, 0.5899], ["Ga", 0.8311, 0.6664, 0.5874], ["Ga", 0.8339, 0.1637, 0.5896], ["N", 0.1658, 0.6676, 0.5763], ["N", 0.3313, 0.0015, 0.5744], ["N", 0.1641, 0.1664, 0.5736], ["N", 0.3279, 0.503, 0.576], ["N", 0.4979, 0.833, 0.5747], ["N", 0.4989, 0.3339, 0.5764], ["N", 0.664, 0.6664, 0.5755], ["N", 0.8289, 0.9928, 0.5761], ["N", 0.6697, 0.1699, 0.5757], ["N", 0.8317, 0.5, 0.5741], ["N", 0.999, 0.8289, 0.5739], ["N", 0.0003, 0.3332, 0.5766], ["Ga", 0.1668, 0.6661, 0.535], ["Ga", 0.333, 0.9994, 0.5335], ["Ga", 0.1655, 0.1671, 0.5333], ["Ga", 0.3319, 0.5008, 0.5351], ["Ga", 0.4998, 0.8321, 0.5345], ["Ga", 0.5016, 0.335, 0.5344], ["Ga", 0.6666, 0.6675, 0.5348], ["Ga", 0.8315, 0.9982, 0.535], ["Ga", 0.668, 0.168, 0.5347], ["Ga", 0.8336, 0.5002, 0.5342], ["Ga", 0.9997, 0.8321, 0.5337], ["Ga", 0.0003, 0.3335, 0.5353], ["N", 0.0, 0.5, 0.5209], ["N", 0.1667, 0.8333, 0.5209], ["N", 0.0, 0.0, 0.5209], ["N", 0.1667, 0.3333, 0.5209], ["N", 0.3333, 0.6667, 0.5209], ["N", 0.3333, 0.1667, 0.5209], ["N", 0.5, 0.5, 0.5209], ["N", 0.6667, 0.8333, 0.5209], ["N", 0.5, 0.0, 0.5209], ["N", 0.6667, 0.3333, 0.5209], ["N", 0.8333, 0.6667, 0.5209], ["N", 0.8333, 0.1667, 0.5209], ["Ga", 0.0, 0.5, 0.4798], ["Ga", 0.1667, 0.8333, 0.4798], ["Ga", 0.0, 0.0, 0.4798], ["Ga", 0.1667, 0.3333, 0.4798], ["Ga", 0.3333, 0.6667, 0.4798], ["Ga", 0.3333, 0.1667, 0.4798], ["Ga", 0.5, 0.5, 0.4798], ["Ga", 0.6667, 0.8333, 0.4798], ["Ga", 0.5, 0.0, 0.4798], ["Ga", 0.6667, 0.3333, 0.4798], ["Ga", 0.8333, 0.6667, 0.4798], ["Ga", 0.8333, 0.1667, 0.4798], ["N", 0.1667, 0.6667, 0.4664], ["N", 0.3333, 1.0, 0.4664], ["N", 0.1667, 0.1667, 0.4664], ["N", 0.3333, 0.5, 0.4664], ["N", 0.5, 0.8333, 0.4664], ["N", 0.5, 0.3333, 0.4664], ["N", 0.6667, 0.6667, 0.4664], ["N", 0.8333, 1.0, 0.4664], ["N", 0.6667, 0.1667, 0.4664], ["N", 0.8333, 0.5, 0.4664], ["N", 0.0, 0.8333, 0.4664], ["N", 1.0, 0.3333, 0.4664], ["Ga", 0.1667, 0.6667, 0.4253], ["Ga", 0.3333, 1.0, 0.4253], ["Ga", 0.1667, 0.1667, 0.4253], ["Ga", 0.3333, 0.5, 0.4253], ["Ga", 0.5, 0.8333, 0.4253], ["Ga", 0.5, 0.3333, 0.4253], ["Ga", 0.6667, 0.6667, 0.4253], ["Ga", 0.8333, 1.0, 0.4253], ["Ga", 0.6667, 0.1667, 0.4253], ["Ga", 0.8333, 0.5, 0.4253], ["Ga", 0.0, 0.8333, 0.4253], ["Ga", 1.0, 0.3333, 0.4253], ["N", 0.0, 0.5, 0.4119], ["N", 0.1667, 0.8333, 0.4119], ["N", 0.0, 0.0, 0.4119], ["N", 0.1667, 0.3333, 0.4119], ["N", 0.3333, 0.6667, 0.4119], ["N", 0.3333, 0.1667, 0.4119], ["N", 0.5, 0.5, 0.4119], ["N", 0.6667, 0.8333, 0.4119], ["N", 0.5, 0.0, 0.4119], ["N", 0.6667, 0.3333, 0.4119], ["N", 0.8333, 0.6667, 0.4119], ["N", 0.8333, 0.1667, 0.4119], ["Ga", 0.0, 0.5, 0.3708], ["Ga", 0.1667, 0.8333, 0.3708], ["Ga", 0.0, 0.0, 0.3708], ["Ga", 0.1667, 0.3333, 0.3708], ["Ga", 0.3333, 0.6667, 0.3708], ["Ga", 0.3333, 0.1667, 0.3708], ["Ga", 0.5, 0.5, 0.3708], ["Ga", 0.6667, 0.8333, 0.3708], ["Ga", 0.5, 0.0, 0.3708], ["Ga", 0.6667, 0.3333, 0.3708], ["Ga", 0.8333, 0.6667, 0.3708], ["Ga", 0.8333, 0.1667, 0.3708], ["N", 0.1667, 0.6667, 0.3574], ["N", 0.3333, 1.0, 0.3574], ["N", 0.1667, 0.1667, 0.3574], ["N", 0.3333, 0.5, 0.3574], ["N", 0.5, 0.8333, 0.3574], ["N", 0.5, 0.3333, 0.3574], ["N", 0.6667, 0.6667, 0.3574], ["N", 0.8333, 1.0, 0.3574], ["N", 0.6667, 0.1667, 0.3574], ["N", 0.8333, 0.5, 0.3574], ["N", 0.0, 0.8333, 0.3574], ["N", 1.0, 0.3333, 0.3574], ["H", 0.3333, 1.0, 0.336], ["H", 0.1667, 0.1667, 0.336], ["H", 0.3333, 0.5, 0.336], ["H", 0.5, 0.8333, 0.336], ["H", 0.6667, 0.6667, 0.336], ["H", 0.6667, 0.1667, 0.336], ["H", 0.8333, 0.5, 0.336], ["H", 0.0, 0.8333, 0.336], ["H", 1.0, 0.3333, 0.336], ["Ga", 0.0021, 0.4984, 0.0023], ["Ga", 0.1683, 0.8365, 0.9977], ["Ga", 0.0011, 0.9995, 0.9985], ["Ga", 0.1685, 0.3387, 0.9997], ["Ga", 0.3409, 0.6702, 1.0], ["Ga", 0.3324, 0.1653, 0.9993], ["Ga", 0.5017, 0.5001, 0.0023], ["Ga", 0.6712, 0.8328, 0.9999], ["Ga", 0.5015, 0.0047, 0.0012], ["Ga", 0.669, 0.3331, 0.0023], ["Ga", 0.8354, 0.6638, 0.0003], ["Ga", 0.8322, 0.1664, 0.0021], ["N", 0.1701, 0.6691, 0.0118], ["N", 0.3318, 0.9997, 0.0136], ["N", 0.1664, 0.1695, 0.0123], ["N", 0.3361, 0.5021, 0.0141], ["N", 0.5071, 0.8391, 0.0133], ["N", 0.5003, 0.3301, 0.0133], ["N", 0.6702, 0.6654, 0.014], ["N", 0.8371, 0.0011, 0.0133], ["N", 0.6678, 0.1692, 0.0158], ["N", 0.8356, 0.4979, 0.0147], ["N", 0.001, 0.8326, 0.0128], ["N", 0.0009, 0.3329, 0.0143], ["Ga", 0.1678, 0.6683, 0.0539], ["Ga", 0.3327, 0.9998, 0.0543], ["Ga", 0.1661, 0.167, 0.0537], ["Ga", 0.3332, 0.5002, 0.0547], ["Ga", 0.5016, 0.8346, 0.0543], ["Ga", 0.4995, 0.332, 0.0546], ["Ga", 0.6676, 0.667, 0.0547], ["Ga", 0.8342, 0.9999, 0.0543], ["Ga", 0.6666, 0.1668, 0.0556], ["Ga", 0.8335, 0.4999, 0.0553], ["Ga", 0.0005, 0.8336, 0.0538], ["Ga", 0.0002, 0.3329, 0.0549], ["N", 0.0, 0.5, 0.0679], ["N", 0.1667, 0.8333, 0.0679], ["N", 0.0, 0.0, 0.0679], ["N", 0.1667, 0.3333, 0.0679], ["N", 0.3333, 0.6667, 0.0679], ["N", 0.3333, 0.1667, 0.0679], ["N", 0.5, 0.5, 0.0679], ["N", 0.6667, 0.8333, 0.0679], ["N", 0.5, 0.0, 0.0679], ["N", 0.6667, 0.3333, 0.0679], ["N", 0.8333, 0.6667, 0.0679], ["N", 0.8333, 0.1667, 0.0679], ["Ga", 0.0, 0.5, 0.109], ["Ga", 0.1667, 0.8333, 0.109], ["Ga", 0.0, 0.0, 0.109], ["Ga", 0.1667, 0.3333, 0.109], ["Ga", 0.3333, 0.6667, 0.109], ["Ga", 0.3333, 0.1667, 0.109], ["Ga", 0.5, 0.5, 0.109], ["Ga", 0.6667, 0.8333, 0.109], ["Ga", 0.5, 0.0, 0.109], ["Ga", 0.6667, 0.3333, 0.109], ["Ga", 0.8333, 0.6667, 0.109], ["Ga", 0.8333, 0.1667, 0.109], ["N", 0.1667, 0.6667, 0.1224], ["N", 0.3333, 1.0, 0.1224], ["N", 0.1667, 0.1667, 0.1224], ["N", 0.3333, 0.5, 0.1224], ["N", 0.5, 0.8333, 0.1224], ["N", 0.5, 0.3333, 0.1224], ["N", 0.6667, 0.6667, 0.1224], ["N", 0.8333, 1.0, 0.1224], ["N", 0.6667, 0.1667, 0.1224], ["N", 0.8333, 0.5, 0.1224], ["N", 0.0, 0.8333, 0.1224], ["N", 1.0, 0.3333, 0.1224], ["Ga", 0.1667, 0.6667, 0.1635], ["Ga", 0.3333, 1.0, 0.1635], ["Ga", 0.1667, 0.1667, 0.1635], ["Ga", 0.3333, 0.5, 0.1635], ["Ga", 0.5, 0.8333, 0.1635], ["Ga", 0.5, 0.3333, 0.1635], ["Ga", 0.6667, 0.6667, 0.1635], ["Ga", 0.8333, 1.0, 0.1635], ["Ga", 0.6667, 0.1667, 0.1635], ["Ga", 0.8333, 0.5, 0.1635], ["Ga", 0.0, 0.8333, 0.1635], ["Ga", 1.0, 0.3333, 0.1635], ["N", 0.0, 0.5, 0.177], ["N", 0.1667, 0.8333, 0.177], ["N", 0.0, 0.0, 0.177], ["N", 0.1667, 0.3333, 0.177], ["N", 0.3333, 0.6667, 0.177], ["N", 0.3333, 0.1667, 0.177], ["N", 0.5, 0.5, 0.177], ["N", 0.6667, 0.8333, 0.177], ["N", 0.5, 0.0, 0.177], ["N", 0.6667, 0.3333, 0.177], ["N", 0.8333, 0.6667, 0.177], ["N", 0.8333, 0.1667, 0.177], ["Ga", 0.0, 0.5, 0.218], ["Ga", 0.1667, 0.8333, 0.218], ["Ga", 0.0, 0.0, 0.218], ["Ga", 0.1667, 0.3333, 0.218], ["Ga", 0.3333, 0.6667, 0.218], ["Ga", 0.3333, 0.1667, 0.218], ["Ga", 0.5, 0.5, 0.218], ["Ga", 0.6667, 0.8333, 0.218], ["Ga", 0.5, 0.0, 0.218], ["Ga", 0.6667, 0.3333, 0.218], ["Ga", 0.8333, 0.6667, 0.218], ["Ga", 0.8333, 0.1667, 0.218], ["N", 0.1667, 0.6667, 0.2315], ["N", 0.3333, 1.0, 0.2315], ["N", 0.1667, 0.1667, 0.2315], ["N", 0.3333, 0.5, 0.2315], ["N", 0.5, 0.8333, 0.2315], ["N", 0.5, 0.3333, 0.2315], ["N", 0.6667, 0.6667, 0.2315], ["N", 0.8333, 1.0, 0.2315], ["N", 0.6667, 0.1667, 0.2315], ["N", 0.8333, 0.5, 0.2315], ["N", 0.0, 0.8333, 0.2315], ["N", 1.0, 0.3333, 0.2315], ["H", 0.3333, 1.0, 0.2529], ["H", 0.1667, 0.1667, 0.2529], ["H", 0.3333, 0.5, 0.2529], ["H", 0.5, 0.8333, 0.2529], ["H", 0.6667, 0.6667, 0.2529], ["H", 0.6667, 0.1667, 0.2529], ["H", 0.8333, 0.5, 0.2529], ["H", 0.0, 0.8333, 0.2529], ["H", 1.0, 0.3333, 0.2529], ["O", 0.4989, 0.3588, 0.9082], ["Si", 0.1425, 0.1545, 0.8765], ["O", 0.5562, 0.9774, 0.7193], ["O", 0.2547, 0.2405, 0.8129], ["Nb", 0.4843, 0.9966, 0.8934], ["O", 0.0054, 0.9797, 0.9596], ["O", 0.4628, 0.5062, 0.6257], ["O", 0.3847, 0.364, 0.7587], ["O", 0.0434, 0.9739, 0.6218], ["O", 0.8889, 0.7118, 0.7548], ["O", 0.607, 0.5923, 0.7393], ["O", 0.2907, 0.4831, 0.7971], ["O", 0.8005, 0.1714, 0.9649], ["Nb", 0.4992, 0.3064, 0.8704], ["Nb", 0.9605, 0.8229, 0.8748], ["O", 0.8065, 0.3903, 0.7787], ["Si", 0.8339, 0.5081, 0.6382], ["O", 0.4045, 0.8699, 0.8625], ["Si", 0.7652, 0.7287, 0.7397], ["O", 0.715, 0.8191, 0.9634], ["O", 0.9603, 0.1145, 0.8755], ["Si", 0.3586, 0.6836, 0.9308], ["O", 0.7149, 0.6592, 0.9225], ["O", 0.1795, 0.2843, 0.6259], ["O", 0.0204, 0.2168, 0.6714], ["O", 0.8119, 0.23, 0.7357], ["O", 0.0047, 0.8587, 0.9152], ["Nb", 0.8416, 0.8747, 0.9337], ["O", 0.8759, 0.2628, 0.8159], ["O", 0.3119, 0.1966, 0.8689], ["Nb", 0.3095, 0.4229, 0.8349], ["Nb", 0.1957, 0.0153, 0.9361], ["Nb", 0.2046, 0.2568, 0.6641], ["O", 0.8307, 0.0299, 0.9258], ["O", 0.3305, 0.7115, 0.6305], ["O", 0.3012, 0.1557, 0.961], ["O", 0.706, 0.3424, 0.9596], ["O", 0.5406, 0.1635, 0.8684], ["O", 0.8361, 0.0393, 0.7062], ["Si", 0.4191, 0.7614, 0.8419], ["Si", 0.5087, 0.2462, 0.7155], ["Nb", 0.4837, 0.636, 0.6533], ["O", 0.4255, 0.7025, 0.6893], ["O", 0.8899, 0.4909, 0.8312], ["O", 0.5972, 0.7842, 0.628], ["Si", 0.7946, 0.3609, 0.7448], ["O", 0.8638, 0.0292, 0.8225], ["Nb", 0.7322, 0.0251, 0.7362], ["O", 0.3896, 0.6995, 0.9635], ["O", 0.5832, 0.8059, 0.8389], ["O", 0.5205, 0.0692, 0.9651], ["O", 0.3734, 0.115, 0.7297], ["O", 0.1536, 0.7301, 0.7684], ["O", 0.4827, 0.9934, 0.624], ["O", 0.9897, 0.316, 0.9202], ["O", 0.4726, 0.3678, 0.7073], ["Si", 0.1406, 0.9582, 0.6443], ["O", 0.8436, 0.1324, 0.6265], ["O", 0.1625, 0.0901, 0.7571], ["O", 0.3588, 0.769, 0.8111], ["Si", 0.3572, 0.8664, 0.6401], ["O", 0.2622, 0.114, 0.6519], ["O", 0.0716, 0.5023, 0.7943], ["O", 0.6599, 0.1462, 0.9177], ["O", 0.0423, 0.8485, 0.6678], ["Si", 0.3256, 0.6424, 0.7166], ["O", 0.4281, 0.599, 0.9154], ["Nb", 0.8388, 0.0659, 0.6625], ["Si", 0.5305, 0.0234, 0.6876], ["Si", 0.8749, 0.1387, 0.7979], ["Nb", 0.5377, 0.5244, 0.9275], ["O", 0.3366, 0.5976, 0.8506], ["O", 0.8327, 0.6523, 0.6261], ["O", 0.1763, 0.3087, 0.8617], ["O", 0.7449, 0.0573, 0.7776], ["O", 0.6336, 0.6403, 0.6705], ["O", 0.6946, 0.3703, 0.6274], ["Si", 0.9102, 0.4143, 0.8042], ["Si", 0.0876, 0.437, 0.9417], ["O", 0.656, 0.0353, 0.6688], ["O", 0.3298, 0.4974, 0.7235], ["O", 0.1287, 0.8888, 0.7231], ["O", 0.8587, 0.4905, 0.9145], ["O", 0.6371, 0.3221, 0.7372], ["O", 0.3686, 0.6981, 0.7511], ["Nb", 0.7653, 0.9156, 0.8525], ["O", 0.8508, 0.6223, 0.9633], ["O", 0.7419, 0.8569, 0.748], ["O", 0.1577, 0.1373, 0.9103], ["O", 0.3235, 0.4403, 0.67], ["O", 0.9147, 0.5062, 0.731], ["O", 0.8057, 0.8522, 0.8899], ["O", 0.8319, 0.7538, 0.7078], ["O", 0.0078, 0.6819, 0.8722], ["Nb", 0.8662, 0.4859, 0.8709], ["O", 0.5062, 0.4834, 0.9643], ["O", 0.8377, 0.5519, 0.6709], ["O", 0.8345, 0.789, 0.8443], ["O", 0.4361, 0.8371, 0.9165], ["O", 0.6871, 0.0119, 0.8769], ["O", 0.6967, 0.4716, 0.8691], ["O", 0.1663, 0.3904, 0.9633], ["Nb", 0.256, 0.6415, 0.783], ["O", 0.0228, 0.2127, 0.7806], ["Si", 0.8486, 0.4942, 0.9474], ["Nb", 0.0489, 0.7014, 0.7364], ["Nb", 0.2118, 0.2528, 0.7768], ["O", 0.182, 0.1478, 0.7021], ["O", 0.1832, 0.6525, 0.716], ["Nb", 0.8541, 0.1681, 0.8969], ["O", 0.8358, 0.9002, 0.6571], ["O", 0.0921, 0.996, 0.8618], ["O", 0.1911, 0.5822, 0.9253], ["O", 0.8576, 0.3123, 0.874], ["O", 0.211, 0.8681, 0.6284], ["O", 0.3407, 0.016, 0.9098], ["O", 0.5465, 0.1777, 0.6894], ["Nb", 0.8397, 0.7303, 0.67], ["Si", 0.6689, 0.1729, 0.9514], ["O", 0.9831, 0.4795, 0.9611], ["Si", 0.4545, 0.4641, 0.731], ["Si", 0.2074, 0.0595, 0.7254], ["O", 0.3802, 0.9111, 0.6731], ["O", 0.1819, 0.8707, 0.9596], ["O", 0.9739, 0.5115, 0.6271], ["O", 0.4773, 0.4355, 0.8432]]}, "definitions": "The barrier for holes is the channel's valence edge less the insulator's, and that for electrons is the insulator's conduction edge less the channel's. By our own rule, the glass's valence edge passes over one filled level for every 20 anions, which in oxides usually puts it 0.2 to 0.7 eV under the highest, and with nitrogen can put it further. Its conduction edge passes over up to as many empty levels that are spread over fewer than ten atoms.", "run_times": ["r²SCAN and HSE06 on the channel's crystal (4 atoms): 11 s on 16 vCPUs (Intel Xeon).", "melt, quench and vibrations of the glass with PET-MAD, 6 runs (104 atoms): 958 to 1,610 s each on 4 vCPUs (AMD EPYC, Intel Xeon).", "r²SCAN relaxation of the glass in the DFT code, 6 runs (104 atoms): 196 to 941 s each on 16 vCPUs (AMD EPYC, Intel Xeon).", "levels of the glass in the DFT code, once with HSE06 and twice with dielectric-dependent PBE0, 6 runs (104 atoms): 243 to 630 s each on 16 vCPUs (AMD EPYC, Intel Xeon).", "melt and quench of the insulator on the channel with PET-MAD, 10 runs (294 atoms): 771 to 1,895 s each on 16 vCPUs (AMD EPYC, Intel Xeon).", "r²SCAN relaxation of the stack in the DFT code, 10 runs (384 atoms): 396 to 852 s each on 16 vCPUs (AMD EPYC, Intel Xeon)."]}